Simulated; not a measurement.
{"formula": "Ba3SrY2Sb2O12", "space_group": "R3", "property": "Bader charges", "method": {"name": "r²SCAN, with Bader's analysis of the density", "program": "our DFT code", "known_error": "In our tests on over 100 crystals, our DFT code's and VASP's mean charges of an element differed by 0.01 e in the median, and by about 0.3 e at most, in perchlorates, where our DFT code's match a calculation with all the electrons."}, "notes": ["A Bader charge is not an oxidation state: in a salt it's usually smaller, and in an alloy it also counts how the atoms share the space.", "Our own script averages the atoms' charges, and gives any maximum of the density on a bond between two like atoms of a non-metal or metalloid to those atoms.", "The values leave out spin–orbit coupling.", "The remaining notes are on the crystal's structure and ground state.", "The gap in r²SCAN is typically 20 to 30% too narrow, by our tests."], "values": {"mean_charges_e": {"Ba": 1.58, "Sr": 1.64, "Y": 2.22, "Sb": 3.05, "O": -1.41}, "mean_basin_volumes_Å3": {"Ba": 22.5, "Sr": 17.6, "Y": 11.8, "Sb": 8.7, "O": 14.1}}, "structure": {"cell": {"a": 5.944, "c": 28.988}, "sites": [["Ba", "3a", 0, 0, 0], ["Ba", "3a", 0, 0, 0.2497], ["Ba", "3a", 0, 0, 0.4997], ["Sr", "3a", 0, 0, 0.7484], ["Y", "3a", 0, 0, 0.3754], ["Y", "3a", 0, 0, 0.874], ["Sb", "3a", 0, 0, 0.1241], ["Sb", "3a", 0, 0, 0.6252], ["O", "9b", 0.0187, 0.5349, 0.2522], ["O", "9b", 0.0213, 0.5629, 0.7515], ["O", "9b", 0.1404, 0.3517, 0.8301], ["O", "9b", 0.1499, 0.3545, 0.3319]], "relaxed_in": "r²SCAN", "starting_structure": "a calculated one from the Materials Project"}, "ground_state": {"method": "r²SCAN", "program": "our DFT code", "energy_above_hull_meV_per_atom": 9, "magnetic_order": "none"}, "notes_on_the_results": {"notes": ["The remaining notes are on the crystal's structure and ground state.", "The crystal's relaxation began in space group P1 with 20 atoms in the primitive cell, and ended within 0.03 Å of the higher symmetry of space group R3."]}, "run_times": {"this_property": ["Our DFT code, r²SCAN single point with Bader charges (20 atoms, 140 k-points): 31 s on 16 vCPUs (AMD EPYC)."]}}